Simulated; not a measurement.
{"formula": "Mg2Pt3O8", "space_group": "C2/m", "property": "point defect", "of": {"defect": "Li on Mg's site"}, "method": {"name": "r²SCAN supercell at one k-point, searched from several starting structures in PBEsol, corrected for its size, and set against HSE06's band edges", "program": "VASP 6.6.1, with our DFT code for the band edges and the permittivity, and pydefect 0.10.1 for the correction", "known_error": "Twenty-four acceptors' levels were 0.26 eV from measured ones on average, and mostly too deep, and localised holes were up to 0.8 eV too deep; formation energies were 0.5 eV off for Schottky and Frenkel pairs, nearly all in halides, and a like calculation of neutral oxygen vacancies was 0.8 eV off."}, "notes": ["Charges from +1 to −1 were calculated, in a supercell of 78 atoms whose images lie 9.6 Å apart. There, at one mean-value k-point, away from Γ, VASP relaxed eight defect structures with PBEsol, and then, with r²SCAN, the best at each charge that the defect held. A relaxation stops, often at its first step in the second functional, once it is predicted to gain under 4 meV more in the first or 8 meV in the second, and that gain is counted. One that runs out of steps may have up to 50 meV left. The size correction (after Kumagai and Oba) uses a static permittivity of 7.3 to 10.3 by axis.", "Only the nearest neighbours are listed, so longer bonds may be left out. In such a compound of Pt, HSE06's gap may be too wide as well as too narrow, and the levels' depths err with it. The edges' error also passes into the formation energies of charged states, and of those with a shallow or localised carrier.", "The remaining notes are on the crystal's structure and ground state.", "In our tests on compounds of Rh, Ir, Pd, Pt or Au with oxygen or a halogen, the gap in r²SCAN was typically 30 to 50% narrower than HSE06's, which may itself be too wide."], "caution": "Some of these results are doubtful; see the notes after them.", "values": {"host_band_gap_eV": 3.04, "stable_charges": [0, -1], "further_charges_may_be_stable": true, "transition_levels": [{"charges": "0/-1", "above_valence_band_eV": 0.62, "below_conduction_band_eV": 2.42, "kind": "hole localised at the defect"}], "formation_energy_with_fermi_level_at_valence_band_top_eV": {"0": 1.0, "-1": 1.62}, "formation_energy_with_fermi_level_in_mid_gap_eV": 0.1, "growth_for_these_energies": {"chemical_potentials_from_elements_at_0_K_eV": {"Li": -3.62, "Mg": -5.71}, "in_equilibrium_with": ["the phases into which the crystal would decompose, in its place", "solid PtO₂ from the Materials Project", "solid Mg₂PtO₄ (structure by analogy)", "solid MgPt₃O₆ from the Materials Project", "solid Li₂MgPt₃O₈ (structure by analogy)"]}, "unpaired_electrons": {"0": 1, "-1": 0}}, "structure": {"cell": {"a": 9.634, "b": 6.03, "c": 5.297, "beta": 100.75}, "sites": [["Mg", "4i", 0.2976, 0, 0.9202], ["Pt", "2a", 0, 0, 0], ["Pt", "4h", 0, 0.2516, 0.5], ["O", "4i", 0.1046, 0, 0.3645], ["O", "4i", 0.3961, 0, 0.6274], ["O", "8j", 0.1224, 0.2276, 0.8574]], "relaxed_in": "r²SCAN", "starting_structure": "a calculated one from the Alexandria database"}, "ground_state": {"method": "r²SCAN", "program": "our DFT code", "energy_above_hull_meV_per_atom": 35, "magnetic_order": "none"}, "notes_on_the_results": {"notes": ["Aligned by the mean electrostatic potential, HSE06's valence-band top lies 0.91 eV below r²SCAN's, and its conduction-band bottom 0.44 eV above r²SCAN's, whose gap is 1.69 eV with the supercell's settings. These values leave out spin–orbit coupling, which widens the ground state's gap by 0.04 eV. Unless it is said below, a deep level stays put while those edges move, so its depth changes by that edge's shift.", "At the level (0/−1) the hole is localised on and around one O (one with 1 Li and 2 Pt neighbours). Its energy is taken from the orbital that it empties, in the distorted cell with that orbital filled, since r²SCAN would spread it out, and moves with the valence-band top from r²SCAN to HSE06. In our tests holes that spread this far over their neighbours came out 0.2 to 0.3 eV too deep in a cell of the usual size. It isn't known whether the defect can turn positive, since no starting structure put a second hole into the first one's distortion.", "At a charge of −1, it has 5 O at 1.94 to 2.24 Å, where Mg had 5 O at 1.96 to 2.15 Å. At a charge of 0 the defect has the localised hole. 39% of its orbital is on one O, with 38% in all on two Pt nearby. The O's bond to Li, of 1.94 Å, lengthens by 0.15 Å, and its 2 bonds to Pt, of 1.98 Å, shorten by 0.03 Å.", "By these energies the crystal can't form from O₂ at 1000 K and 1 bar (−1.10 eV for O), so, of the growths that its competing phases allow, the one that needs the least of that gas is taken, whether or not it is the best. These energies put the crystal 35 meV per atom above its competing phases of other formulas, so it is taken as level with them, which narrows the chemical potentials' range or fixes them.", "The following capture's numbers are only for information, and aren't settled, since the carrier is loosely trapped, and in GaN such a one's emission came out 0.8 eV too low. At a charge of 0 the defect can capture an electron from the conduction-band bottom, which frees 2.42 eV. The atoms then move, by 1.0 amu^½ Å in mass-weighted distance, and give 0.27 eV to phonons, so the emission peaks at 2.15 eV. Of that relaxation, 0.12 eV is the correction for the cell's size, mostly for the ions' polarisation beyond it. The motion and its forces are only those within the cell. By the forces that set off that motion, the phonons' mean energy is 65 meV, and so the Huang–Rhys factor is 4.1. That makes the band 0.31 eV wide at half its height in the cold, and 0.34 eV at 300 K. The two states' parabolas cross 4.3 eV up, which is the classical barrier to capture without light. Any error in HSE06's gap passes into these energies.", "With the Fermi level less than 1.42 eV below the conduction-band bottom its energy is below zero, so it would form until it had pushed the Fermi level back.", "The remaining notes are on the crystal's structure and ground state.", "Another structure of this formula, one built by analogy with a form of Ca₂Pt₃O₈, in space group R-3m, lies 8 meV per atom below the crystal."]}, "run_times": {"this_property": ["Our DFT code, r²SCAN single point (13 atoms, 72 k-points): 11 s on 4 vCPUs (Intel Xeon).", "Our DFT code, HSE06 single point with band energies (13 atoms, 75 k-points, bands at 6 k-points): 98 s on 16 vCPUs (Intel Xeon).", "Our DFT code, r²SCAN single point with band energies (13 atoms, 135 k-points, bands at 4 k-points): 14 s on 4 vCPUs (Intel Xeon).", "Our DFT code, r²SCAN DFPT Γ-point phonons, permittivity and Born charges with their ground state (13 atoms, 5×5×5 k-mesh, further k-points of its own for the field's response): 51 s on 16 vCPUs (AMD EPYC).", "pydefect, finite-size charge corrections, 13 runs: 2 to 4 s each on 4 vCPUs, summing to 32 s.", "Its runs, timed or not, include those on the perfect crystal, and any on an element, but not those behind its hull of competing phases."]}}